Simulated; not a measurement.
{"film": "amorphous In–Ga–Zn oxide (In:Ga:Zn = 3:1:1)", "defect": "one added H", "method": "Plane-wave PAW DFT in VASP 6.6.1, with the potentials In_d, Ga_d_GW, Zn, O and H, at 450 eV, in a periodic amorphous cell of about 72 metal atoms, made self-consistent at the one k-point (¼, ¼, ¼). Each run begins with a rough one in PBEsol, which in a charged cell gives a BRMIX warning, as it starts from neutral atoms. Every run is a single point at a structure that r²SCAN relaxed in our DFT code, in a cell that a learned potential had quenched. A defect's structure is a minimum from a search about one site. It needn't be the lowest there, nor its charge the stable one. The cell has one defect for about 100 O, and a uniform background cancels any charge. Its O are matched to the perfect film's by the least movement, which also names any vacant site, and a distance from the defect is from the nearest of that site and its H. r²SCAN and LAK are meta-GGAs, and HSE06 is a screened hybrid. A quadrupole coupling, as NMR sees it, is C_Q = eQV_zz/h, where V_zz is the largest principal value in size of the electric field gradient at the nucleus, with the atoms at rest and no spin. η is that tensor's asymmetry, from 0 to 1, and near 1 the sign of C_Q means little. Q is 2.85783 for ²H, −25.58 for ¹⁷O, 772 for ¹¹⁵In, 107 for ⁷¹Ga and 122 for ⁶⁷Zn, in mb (Pyykkö, Mol. Phys. 116, 1328, 2018), the last good to 8%. The cores are frozen, so their polarisation is left out. The atoms described are any H, any hydroxyl's O, the nearest metal to any H on metal and, where electrons are trapped, the nearby metal or pair of metals whose spheres gain most s electrons in r²SCAN. Beside an H, those must also match the metals that hold the electrons in our DFT code. If that leaves no O or no metal, the most changed one is added, which is that within 4 Å whose 1s level the defect moves most, up or down. In, Ga and Zn count as bonded to O within 2.65, 2.35 and 2.5 Å, and to H within 2.45, 2.2 and 2.25, and H to O within 1.3.", "film's_making": "The film is modelled by 8 cubic, periodic and stoichiometric cells of 168 atoms, with no surface and no hydrogen of their own. A learned potential cooled each from a melt, at 10 K/ps from 1,900 to 700 K, at no pressure. r²SCAN relaxed the cells to zero pressure, though a cube keeps a shear stress of about 1 GPa, and aged them: it put a vacancy (neutral, and +2) or a proton at each O, or a hydride beside each metal atom, relaxed, undid that and relaxed again, and kept any form that was over 0.04 eV lower with no O–O or metal–metal bond. A wider search can still find lower ones. A sputtered or ALD film isn't made so, and its structure may differ.", "known_errors": "Against PySCF's r²SCAN with all electrons in 11 small molecules, the gradients at In, Ga and Zn were on average 10 to 12% too small with the usual potentials, and 2 to 4% with semicore ones, which free the next s and p shells. With either they were about 4% too small at O, and 3% too large at H. In four cells of amorphous InGaZnO₄, semicore potentials raised In's by 10%, Ga's by 9% and Zn's by 4%. No value here is corrected for that. In five defects' cells with the usual potentials, a cutoff of 600 eV or four k-points moved an element's in r²SCAN by under 1% on average. No larger cell was tried, and no second code has repeated a film.", "lab_check": "Against seven measured couplings of Zn, Ga and O in crystalline oxides and hydroxides, r²SCAN's median miss was 20%, which misses our bar of 15%, LAK's 20% and HSE06's 18%. r²SCAN's were 20 to 26% too small at three Ga, 43% at the one Zn, and up to 17% too large at three O. With semicore potentials, which we tried afterwards, its median miss was 18%. We found none at In or H, or in a film.", "series": "Quadrupole couplings: added H atoms in amorphous In–Ga–Zn oxide (In:Ga:Zn = 3:1:1)", "cell": {"name": "cell 1, site 95", "atoms_with_no_defect": "In42 Ga14 Zn14 O98", "side_Å": 13.01, "film's_density_g/cm³": 6.27}, "charge": "−1", "hydrogen_is": "H on metal", "atoms_within_4_Å_of_the_defect_or_described_below,_by_their_numbers_in_this_cell,_xyz_in_Å": "H 168: 0.00 0.00 0.00; Zn 62: 0.61 -1.32 0.87; In 11: -1.38 1.18 0.47; Zn 57: 1.76 0.12 -1.46; O 141: 2.39 -0.69 0.18; O 93: 0.03 -2.45 -0.60; O 117: -0.20 2.33 -1.01; O 94: 0.26 -0.30 -2.58; In 19: -1.48 -1.46 -1.69; O 91: -0.10 1.93 2.00; O 80: -2.28 0.43 -1.55; O 98: -2.31 -0.44 1.52; O 131: 0.30 -1.29 2.75; In 13: -0.81 1.56 -2.79; In 4: 3.16 1.17 0.86; In 17: 0.68 0.70 3.48; O 74: 3.04 1.57 -1.41; O 138: -2.79 -2.71 -0.55; Zn 66: -3.68 -1.43 0.62", "about_this_form": ["This form came from a search for H on metal, which usually isn't the lowest at this charge: in r²SCAN a hydroxyl beside a metal–metal bond is often lower.", "The film doesn't go back once this defect is undone, so its changes include a lasting rearrangement."], "nuclei": [{"nucleus": "²H of atom 168", "is": "an H on metal", "neighbours_(and_how_many_O_each_metal_has)": "Zn at 1.70 Å (3 O), In at 1.88 Å (5 O); nearest O at 2.49 and 2.52 Å", "C_Q_MHz": {"r²SCAN": 0.055, "LAK": 0.057, "HSE06": 0.057}, "η": {"r²SCAN": 0.41, "LAK": 0.41, "HSE06": 0.42}}, {"nucleus": "¹⁷O of atom 98", "is": "the most changed O within 4 Å", "neighbours_(and_how_many_O_each_metal_has)": "Zn at 1.91 Å (4 O), In at 2.10 Å (6 O), In at 2.14 Å (5 O)", "from_the_defect_Å": 2.8, "in_the_perfect_film": "Zn at 1.92 Å (4 O), In at 2.11 Å (5 O), In at 2.14 Å (6 O)", "moved_from_there_Å": 0.2, "in_the_perfect_film_in_r²SCAN": {"C_Q_MHz": 4.65, "η": 0.97}, "C_Q_MHz": {"r²SCAN": 5.06, "LAK": 4.69, "HSE06": 5.32}, "η": {"r²SCAN": 0.74, "LAK": 0.76, "HSE06": 0.76}}, {"nucleus": "⁶⁷Zn of atom 62", "is": "the nearest metal to an H on metal", "neighbours": "O at 1.91, 1.94 and 2.01 Å; H at 1.70 Å; nearest metal Zn at 2.97 Å", "from_the_defect_Å": 1.7, "in_the_perfect_film": "O at 1.90, 1.91 and 1.95 Å; nearest metal In at 3.11 Å", "moved_from_there_Å": 0.16, "in_the_perfect_film_in_r²SCAN": {"C_Q_MHz": 45.1, "η": 0.38}, "C_Q_MHz": {"r²SCAN": -20.9, "LAK": -20.9, "HSE06": -21.9}, "η": {"r²SCAN": 0.85, "LAK": 0.84, "HSE06": 0.78}}], "other_atoms_within_4_Å": {"columns": "the atom (and its neighbours), its distance from the defect in Å, C_Q in MHz in the perfect film in r²SCAN, the same here in r²SCAN, LAK and HSE06, and η here in r²SCAN", "rows": ["In 11 (5 O and 1 H, was 5 O) 1.88 -107 118 117 125 0.86", "Zn 57 (4 O) 2.29 29.3 30.8 31.2 31.3 0.63", "O 141 (InZn3) 2.49 0.93 -1.60 -1.60 -1.72 0.49", "O 93 (In2Zn) 2.52 5.00 3.75 3.43 3.98 0.48", "O 117 (In2Zn) 2.55 -2.63 -3.01 -2.83 -3.17 0.33", "O 94 (In2GaZn) 2.62 -3.08 -3.26 -3.15 -3.42 0.85", "In 19 (5 O) 2.68 153 155 154 163 0.81", "O 91 (In2Zn2, was In2Zn) 2.79 -2.14 2.84 2.61 3.03 0.46", "O 80 (In4) 2.79 1.25 1.31 1.24 1.34 0.63", "O 131 (In2Zn2) 3.05 2.37 3.23 3.02 3.32 0.06", "In 13 (5 O) 3.30 -234 -228 -225 -242 0.42", "In 4 (5 O) 3.47 -209 203 200 213 0.85", "In 17 (6 O) 3.61 102 113 112 118 0.28", "O 74 (In2GaZn) 3.70 2.69 2.62 2.47 2.70 0.71", "O 138 (In3Zn) 3.93 2.27 2.47 2.18 2.65 0.45", "Zn 66 (4 O) 4.00 14.3 13.3 13.4 13.5 0.40"]}, "run_times": ["r²SCAN ground state, with core levels and field gradients, in VASP, 2 runs (168 to 169 atoms): 529 to 711 s each on 16 vCPUs (Intel Xeon).", "LAK ground state, with core levels and field gradients, in VASP (169 atoms): 1,027 s on 16 vCPUs (AMD EPYC).", "HSE06 ground state, with core levels and field gradients, in VASP (169 atoms): 3,728 s on 16 vCPUs (AMD EPYC)."]}